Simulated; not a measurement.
{"material": "amorphous Sb₂₈Ge₂₄Se₂₅Te₂₃", "family": "infrared chalcogenide glasses", "design": {"base": "Ge", "second": "Sb", "second_percent": 28, "third": "Te", "third_percent": 23, "fourth": "Se", "fourth_percent": 25}, "nominal_atomic_percent": {"Ge": 24.0, "Sb": 28.0, "Se": 25.0, "Te": 23.0}, "method": "A learned potential (a NEP) cooled 6 melts of about 100 atoms (starting temperature 1200 K) at 0.7 K/ps, under 0.3 GPa, and another, PET-MAD, annealed them. r²SCAN+rVV10 then relaxed each glass's atoms and volume at 0 K. The melts were cooled under a load, which was chosen to bring six trial glasses near their measured densities. So fast a quench leaves more disorder than a real glass has, and the composition may really crystallise or unmix. The cells were relaxed in r²SCAN+rVV10 at one k-point, without spin, first by VASP and then more tightly by our DFT code, which moved a cell's atoms by up to 0.95 Å. The density, the neighbours, the spectrum and HSE06's levels are our DFT code's, of the cells as it left them. The moduli, the formation energy and any dielectric constant are VASP's, of the cells as VASP had left them. A cell counts as relaxed if no force is over 0.15 eV/Å. A learned potential proposes how the ions follow a strain or a field, and directions in which it slides are pinned. That can leave one cell's modulus a fifth too high. The moduli are Voigt's averages, an upper bound. Neighbours are counted within 0.4 Å of the sum of their covalent radii but not across four-membered rings, and their means are over the atoms. The mean bond length averages each kind of bond's median. The formation energy is from the elements' crystals and molecules, whose runs had their own cutoff and k-meshes, with no correction. The electrons' responses are plain r²SCAN's. The spectrum is our DFT code's, of independent electrons on a 2×2×2 mesh, with the empty bands raised by HSE06's shift. Tauc's line is fitted where α is 100,000 to 400,000 per cm. The index is at 1550 nm, from that spectrum alone. The index leaves out the defects' absorption, below the Tauc gap or under 0.25 eV in r²SCAN. A nearly gapless cell's index can be a fifth from the others'. In plain r²SCAN the mean gap of the cells is 0.53 eV at Γ, but 0.36 eV on the spectrum's mesh, so a gap at Γ can overstate a cell's band gap.", "check_against_measurements": {"summary": "Against measurements on chalcogenide films and glasses, this method's mean error, and its root-mean-square error in a change, were: density 3% low and 4% (32 cases, and 1 with no value); Young's modulus 14% low and 20% (32 cases); index 7% high and 11% (18 cases); dielectric constant κ 4% high and 24% (8 cases, and 2 with no value); Tauc gap 22% low and 29% (27 cases). Over amorphous materials of all sorts, they were 1% high and 2% for 50 bond lengths, and 1% high and 13% for 53 coordination numbers. Between like materials the Tauc gap did no better than predicting no change. There were too few cases to judge dielectric constant κ. No formation energy or thermal conductivity was compared. The check didn't have our DFT code's relaxation, spectra and levels, so the errors with those are untested.", "properties": {"density": {"bar": "met", "least_change_taken_as_resolved": "10%"}, "Young's modulus": {"bar": "missed, with an error in a change of 20%, against a bar of 13% and 44% for predicting no change", "least_change_taken_as_resolved": "22%"}, "refractive index": {"bar": "missed, with an error in a change of 11%, against a bar of 3.5% and 22% for predicting no change", "least_change_taken_as_resolved": "13%"}, "mean bond length": {"bar": "missed, with an error in a change of 2.7% among films, against a bar of 2% and 22% for predicting no change", "least_change_taken_as_resolved": "4%"}, "mean coordination number": {"bar": "missed, with an error in a change of 13% (15% among films), against a bar of 10% and 69% for predicting no change", "least_change_taken_as_resolved": "17%"}}, "failed": {"Tauc gap, between like materials": "an error in a change of 29%, against a bar of 9% and 24% for predicting no change"}}, "density_g_per_cm3": {"mean": 5.424, "standard_error": 0.022, "cells": 6}, "youngs_modulus_gpa": null, "refractive_index": {"mean": 4.429, "standard_error": 0.061, "cells": 6}, "tauc_gap_ev": {"mean": 0.608, "standard_error": 0.034, "cells": 6}, "mean_coordination": {"mean": 2.877, "standard_error": 0.013, "cells": 6}, "mean_bond_length_angstrom": {"mean": 2.68, "standard_error": 0.008, "cells": 6}, "formation_energy_ev_per_atom": {"mean": -0.038, "standard_error": 0.003, "cells": 6}, "reuss_lower_bound_on_youngs_modulus_gpa": null, "neighbours": {"Ge": {"Ge": {"number": 0.514, "median_distance_angstrom": 2.536}, "Sb": {"number": 0.639, "median_distance_angstrom": 2.71}, "Se": {"number": 1.465, "median_distance_angstrom": 2.434}, "Te": {"number": 1.062, "median_distance_angstrom": 2.698}}, "Sb": {"Ge": {"number": 0.548, "median_distance_angstrom": 2.71}, "Sb": {"number": 0.929, "median_distance_angstrom": 2.906}, "Se": {"number": 0.708, "median_distance_angstrom": 2.653}, "Te": {"number": 1.03, "median_distance_angstrom": 2.895}}, "Se": {"Ge": {"number": 1.407, "median_distance_angstrom": 2.434}, "Sb": {"number": 0.793, "median_distance_angstrom": 2.653}}, "Te": {"Ge": {"number": 1.109, "median_distance_angstrom": 2.698}, "Sb": {"number": 1.254, "median_distance_angstrom": 2.895}}}, "spectrum": {"note": "Near and below the gap it includes the defect states that so fast a quench leaves. There one cell's transition can dominate, and so coarse a mesh can exaggerate it. Points that those lowest transitions dominate are left out.", "photon_energy_ev": [0.1, 1.1, 1.6, 2.1, 2.6, 3.1, 3.6], "epsilon_2": [0.0, 6.457, 11.281, 14.269, 16.203, 16.345, 15.108]}, "each_cells_hse06_gap_between_levels_at_gamma_ev": [0.907, 0.773, 0.656, 0.846, 0.834, 0.555], "hse06_shift_of_the_spectrum_ev": 0.275, "each_cells_refractive_index": [4.424, 4.511, 4.377, 4.282, 4.679, 4.311], "notes_on_the_results": {"why_null": "Values of youngs_modulus_gpa and reuss_lower_bound_on_youngs_modulus_gpa that aren't known to be sound are left out.", "remarks": ["Cell 1 gave no response to a field. As VASP had left it, its electrons didn't converge along every axis, and its response is left out.", "Cell 2 gave no response to a field. As VASP had left it, its electrons didn't converge along every axis, and its response is left out.", "Cell 3 gave no response to a field. As VASP had left it, its gap in r²SCAN is under 0.25 eV on the spectrum's finer mesh, which is too narrow for a finite field, and its response is left out.", "HSE06's highest filled and lowest empty levels at Γ may be a defect's.", "HSE06's shift is how much further apart it puts the six levels on each side of the gap, on average, than r²SCAN does.", "Tauc's line is fitted to the cells' mean r²SCAN spectrum of independent electrons, raised by HSE06's shift, where α is 100,000 to 400,000 cm⁻¹.", "The cells that have a spectrum have a mean density of 5.424 g/cm³.", "These cells' mean spectrum absorbs at the index's wavelength (α is about 20,000 cm⁻¹), so that figure is the real part."]}, "run_times": ["melt and quench on a learned NEP in LAMMPS, and an anneal on PET-MAD-S 1.6, 6 runs (100 atoms): 946 to 1,264 s each on 4 vCPUs (AMD EPYC).", "r²SCAN+rVV10 relaxation in our DFT code, 6 runs (100 atoms): 81 to 208 s each on 8 vCPUs (AMD EPYC, Intel Xeon).", "r²SCAN optical spectrum and HSE06 levels in our DFT code, 6 runs (100 atoms): 126 to 327 s each on 16 vCPUs (AMD EPYC, Intel Xeon)."]}